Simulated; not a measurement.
{"formula": "MgRuGa", "space_group": "I4mm", "property": "optical response and colour of a metal", "method": {"name": "r²SCAN", "program": "dft", "known_error": "In our tests on 21 metals, its reflectance near 633 nm missed the measured one by 4 percentage points in the median, but by 19 to 28 in copper, TiN and AuAl₂, and in an earlier test by 38 in VN."}, "notes": ["The spectrum is that of independent particles, without local fields or spin–orbit coupling. The free electrons' damping isn't calculated, but taken as 0.1 eV. The transitions between bands are smeared by 0.1 eV, and their lifetimes, which would smooth peaks and dips, are left out.", "A reflectance is a flat surface's at normal incidence, and the colour is that of its mirror reflection in daylight. They and ε are means over polarisations. The film is free-standing and has that mean ε, and the sunlight is AM1.5G. The sphere is far smaller than the wavelength, and a value for a range is a mean over photon energy. The dip is the lowest clear local minimum from 390 to 750 nm, and its place is only rough.", "The lowest plasmon is taken as the first energy at which ε₁ rises through zero with an ε₂ under 2, or under 5 if that zero is sharp. The strongest peak of energy loss can lie far higher. Over 8 eV ε₁ often grazes zero, so the plasmon can be many eV wide, and another zero could have counted. Its energy hasn't been tested against measurement."], "caution": "The crystal's structure or ground state is in some doubt; see the notes after the results.", "structure": {"cell": {"a": 3.191, "c": 9.027}, "sites": [["Mg", "2a", 0, 0, 0], ["Ru", "2a", 0, 0, 0.324], ["Ga", "2a", 0, 0, 0.6982]], "relaxed_in": "r²SCAN", "starting_structure": "a calculated one from the Alexandria database"}, "values": {"unscreened_plasma_energy_of_free_electrons_eV": 4.21, "least_unscreened_plasma_energy_over_polarisations_eV": 3.92, "polarisation_of_plasmon_and_onset": "along c", "lowest_plasmon_eV": 17.55, "interband_onset_eV": null, "reflectance_percent": {"450 nm": 48, "550 nm": 45, "633 nm": 41, "650 nm": 42}, "permittivity_at_633_nm": {"ε1": 5.5, "ε2": 13}, "dip_in_reflectance": {"wavelength_nm": 620, "reflectance_percent": 41}, "interband_ε2": {"0.5 eV": 12, "0.75 eV": 11, "1 eV": 15, "1.25 eV": 22, "1.5 eV": 24, "2 eV": 13, "3 eV": 10, "5 eV": 9.4}, "colour_CIELAB": {"L*": 73, "a*": -5, "b*": -3, "C*": 6}, "sunlight_absorbed_by_an_opaque_piece_percent": 50, "daylight_through_a_10_nm_film_percent": 28, "width_of_hyperbolic_range_eV": 0.0, "absorption_of_a_small_sphere_in_water_um2_per_um3": {"400 to 700 nm": 16, "700 to 1350 nm": 6.0}, "mean_interband_ε2_from_800_to_2500_nm": 17}, "ground_state": {"method": "r²SCAN", "program": "dft", "energy_above_hull_meV_per_atom": 37, "magnetic_order": "none"}, "notes_on_the_results": {"notes": ["The free electrons' plasma energy is 4.21 eV (3.9 across c and 4.7 along c). The plasmon is given for light polarised along c, where the crystal conducts best. That polarisation's ε₁ first rises through zero at 0.87 eV, but with an ε₂ of 20 that is too damped to count as a plasmon. The lowest zero that is sharp, or has little loss, is the plasmon at 17.55 eV.", "Up to 8 eV, the mean ε₂ of the transitions between bands has local peaks of 25 at 1.4 eV, 21 at 2.4 eV and 16 at 4.7 eV. For light polarised along c, the ε₂ of the transitions between bands is already over 1 at 0.3 eV, the lowest energy that is looked at, so no onset is given. A clear window, in which it stays under 1 just above the plasmon, is looked for only where the plasmon lies under 5 eV.", "Between 0.5 and 5 eV, a small sphere of it in water absorbs with its most prominent peak at 3.35 eV, where its cross-section for each volume is 29 μm² per μm³ and ε is 2.3 + 8.2i for the polarisation that absorbs most. By 5 eV that cross-section has risen further, to 57. The sphere's plasmon needs ε₁ near −3.5 and a small ε₂.", "From 5.29 eV to 5.82 eV, ε₁ is negative for one polarisation and positive for another, and that is the widest of several such stretches. But to count as hyperbolic it has to be larger in size than ε₂ in both, and no such range is 0.05 eV wide. Within that stretch it comes nearest at 5.60 eV, where ε is 0.61 + 9.1i across c and −1.1 + 7.1i along c.", "The remaining notes are on the crystal's structure and ground state.", "Another structure of this formula, one from OQMD in space group Cmcm, lies 7 meV per atom below the crystal."]}, "run_times": {"this_property": ["r²SCAN single point with independent-particle optics (3 atoms, 1,600 k-points, 800-point k-mesh for the optics, 40 bands, k·p interpolation between the k-points): 33 s on 4 vCPUs (Intel Xeon)."]}}